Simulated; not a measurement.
{"step": "TaBr5* → TaBr4* + Br*", "covered_by": "Ta*, 25 in the cell, or 17.9 a nm²", "face": "Al₃Ta(110)", "about": "Part of a network of reactions for the thermal atomic layer deposition of Al3Ta on itself. The slab was cut from the crystal at rev-vdW-DF2's lattice (a = 3.846, c = 8.550 Å), and is 8.1 Å thick, with its lowest 57% of atoms held and Al outermost. In rev-vdW-DF2 it had the lowest surface energy of 23 endings of 9 low-index faces that aren't polar, each in its smallest cell, at chemical potentials midway between those of the film's equilibria with its two neighbouring solids. In rev-vdW-DF2's tests of this slab with Cl, CO and an adatom, a finer k-mesh than the energies' moved an energy of adsorption by up to 0.01 eV (0.7%), a wider cell (where the site was the same) by 0.01 eV (0.6%), and more held layers by 0.04 eV (2.3%), where the percentages are of those energies' mean size.", "method": "Plane-wave PAW DFT in our DFT code. rev-vdW-DF2 made the structures and vibrations, from starts that learned potentials proposed, and r²SCAN+rVV10, optB88-vdW and RPBE are single points on those structures. optB88-vdW is close kin to rev-vdW-DF2, so their agreement shows little. RPBE has no dispersion, so it binds large fragments too weakly, to the slab and to each other. A star marks what is adsorbed. Energies are electronic, with no zero-point energy unless they say so. PET-MAD ran with D3 dispersion. The slab is Al66Ta18, with its lowest 48 atoms held, in a cell of 1.40 nm² by 30 Å, with a dipole correction. Its k-mesh is 2×2 shifted for structures and 3×3 for energies, which are extrapolated from a Gaussian smearing of 0.2 eV. Each energy had a search for lower electronic states. rev-vdW-DF2's also tested for a magnet, and the other methods have spin only where it found one. In a bond or a structure the slab's atoms are marked (s) and the layer's (l), and z is from the slab's highest atom under the layer alone. Atoms count as bonded within 1.22 times the sum of their covalent radii plus 0.1 Å, and hollows of different stacking aren't told apart. Wavenumbers are with the slab held still, so by the reduced mass the stretch of a bond to one of its atoms is too low, by up to about half where that atom is much the lighter. The layer is held still too, so the stretch of a heavy atom's bond to one of its light atoms can be several times too low. The layer serves as the surface. Its atoms stay near their places in the lowest arrangement found in which all touch the slab, and none of the slab's moves by over about 1.8 Å. Each energy is taken against that layer alone. Whatever the equation names is added to the whole layer. Whether such a layer would form, or last at a process's temperature, isn't tested here. Each reactant and product is at its lowest found, in a cell of its own with the whole layer. But TaBr5* was sought by landing the free molecule, so a lower form may lie behind a barrier. A path may pass through such a form, and the values still count from the given one.", "the_layer_alone_in_rev-vdW-DF2": {"copies_by_their_bonds": {"Ta to 1 Al": 11, "Ta to 4 Al and 1 Ta": 6, "Ta to 5 Al": 6, "Ta to 2 Al": 2}, "contacts_of_bonding_length_between_copies": {"Ta–Ta": 77}, "it_rebuilds_the_face": "It moves atoms of the slab by up to about 1.1 Å."}, "search": "The learned potential PET-MAD began 18 scans and 40 guesses with the bonds half made, and refined the lowest. Another search began from a low pose of TaBr5* that DFT had relaxed. DFT tried only the lowest few paths, and a lower one may exist. Moves between sites are taken to be faster than the step.", "known_errors": ["Against 15 barriers of small molecules on Ru, Rh, Ir and NiAl, derived from measurements (three are those of functionals that match molecular beams, one of them RPBE), the mean absolute error was 0.41 eV (46% of the mean size) in rev-vdW-DF2, 0.50 (55%) in r²SCAN+rVV10, 0.35 (39%) in optB88-vdW and 0.16 (18%) in RPBE. On average rev-vdW-DF2 put the 7 from the gas 0.56 eV (77%) too low, the 5 splittings on the surface 0.29 eV (31%) too low and the 3 recombinations 0.28 eV (22%) too high. In rev-vdW-DF2, 29 differences between them of over 0.2 eV (0.87 on average) were 58% off, and 86% had the right sign. So rev-vdW-DF2 missed our pass mark (0.2 eV and 25%, with differences under 50% off and 85% right in sign). RPBE met it. Trends between faces are barely tested. No measured case had a halogen, a precursor or a large ligand, or was on Mo or a silicide.", "In all 26 whole reactions that were checked against tabulated enthalpies (of metal halides, carbonyls and RuO₄), all four methods put the way from the gaseous precursor to the film too far uphill, by a mean 1.6 to 1.9 eV a molecule (47% to 57% of the mean size). Their spread doesn't show this error, and how it's shared among the steps is unknown.", "That check is of clean faces. Among spectators only two values were checked, water's binding among O on Ru and CO's barrier to burning among O on Rh (with 0.44 of a layer, against the measured 0.5), and the mean absolute error was 0.18 eV (20% of the mean size) in rev-vdW-DF2, 0.33 (37%) in r²SCAN+rVV10, 0.18 (21%) in optB88-vdW and 0.27 (30%) in RPBE. These are too few for a pass.", "A lower arrangement may exist. A fragment that is no step's reactant has seldom had such a start.", "Of 161 random states and tops on covered faces, a search twice as long from another seed found one lower by over 0.1 eV for 29 (18%), by 1.12 eV at most, and only a higher one for 25. It found one for 1 of the 2 that had none.", "In 14 random cases with no spin in the narrower cells, VASP's r²SCAN+rVV10 gave the saddles' heights over their two ends within 0.008 eV of this program's on average (1.0% of their mean size), and 0.04 eV at worst."], "outcome": "The top is a saddle that was converged on DFT's forces, with a negative curvature along its mode. DFT relaxations from its two sides gave the structures before and after it. Those could stop at 0.05 eV/Å, so either may be a shelf and no true minimum.", "top_above_the_reactants_eV": {"covered": {"rev-vdW-DF2": 0.08, "r²SCAN+rVV10": 0.11, "optB88-vdW": 0.07, "RPBE": 0.07, "range": "0.04 eV, of values near zero (0.04 eV without RPBE)"}, "clean": {"rev-vdW-DF2": 0.13, "r²SCAN+rVV10": 0.24, "optB88-vdW": 0.16, "RPBE": 0.19}}, "top_above_the_free_molecule_eV": {"covered": {"rev-vdW-DF2": -7.05, "r²SCAN+rVV10": -8.02, "optB88-vdW": -6.95, "RPBE": -5.08, "range": "2.94 eV, 43% of their mean size (1.07 eV without RPBE)", "signs": "agree"}, "clean": {"rev-vdW-DF2": -2.23, "r²SCAN+rVV10": -2.4, "optB88-vdW": -2.21, "RPBE": -0.73}}, "rise_of_the_top_from_the_clean_face_eV": {"rev-vdW-DF2": -4.83, "r²SCAN+rVV10": -5.62, "optB88-vdW": -4.75, "RPBE": -4.35, "range": "1.27 eV, 26% of their mean size (0.87 eV without RPBE)", "signs": "agree"}, "rates": {"about": "By transition-state theory, at kT/h over the highest in free energy of the top and the two sides, with no tunnelling, diffusion or count of equivalent paths. Where two fragments meet, a constant is per site, and is to be multiplied by both coverages. The adsorbate's atoms vibrate harmonically on a rigid slab, with imaginary modes and those under 50 cm⁻¹ raised to that, which understates the entropy of what is loosely bound. They leave out the layer's own vibrations and the entropy of its arrangements. The products apart have no energy here, so no rise to them is counted.", "°C": [200, 300, 400], "forward": {"rev-vdW-DF2_zero_point_change_to_the_top_eV": -0.01, "rev-vdW-DF2_prefactor_over_the_top_at_300_°C_per_s": "4.8e+12", "log10_rate_constant_per_s": {"rev-vdW-DF2": [11.9, 12.1, 12.2], "r²SCAN+rVV10": [11.6, 11.8, 12.0], "optB88-vdW": [12.0, 12.1, 12.2], "RPBE": [12.0, 12.2, 12.3], "range": [0.4, 0.4, 0.3], "range_without_RPBE": [0.4, 0.3, 0.2]}}, "from_the_gas": {"about": "Of an ideal gas that is trapped at every collision, and then either leaves or takes this step, on 15 sites a nm².", "collisions_per_site_and_s_at_10_Pa": [3400.0, 3000.0, 2800.0], "log10_chance_per_collision": {"rev-vdW-DF2": [0.0, 0.0, 0.0], "r²SCAN+rVV10": [0.0, 0.0, 0.0], "optB88-vdW": [0.0, 0.0, 0.0], "RPBE": [0.0, 0.0, 0.0], "range": [0.0, 0.0, 0.0], "range_without_RPBE": [0.0, 0.0, 0.0]}}}, "in_rev-vdW-DF2": {"apart": {"TaBr5*": "Ta to 4 Ta; Br to 2 Ta (×4)", "Br*": "Br to 3 Ta"}, "along_the_path": {"before": {"eV_against_the_top_on_the_structures_mesh": -0.07, "parting_Ta1–Br6_Å": 2.77, "bonded": "Ta to 4 Ta; Br to 2 Ta (×4)"}, "top": {"eV_against_the_top_on_the_structures_mesh": 0.0, "parting_Ta1–Br6_Å": 3.13, "bonded": "Ta to 4 Ta; Br to 2 Ta (×4)"}, "after": {"eV_against_the_top_on_the_structures_mesh": -0.68, "parting_Ta1–Br6_Å": 3.96, "bonded": "Ta to 5 Ta; Br to 2 Ta (×4)"}}, "at_the_top": {"bonds_to_the_slab_Å": {"Ta1–Ta(l)": [2.71, 2.72, 2.98, 3.21], "Br2–Ta(l)": [2.6, 2.87], "Br4–Ta(l)": [2.57, 2.83], "Br5–Ta(l)": [2.62, 2.74], "Br6–Ta(l)": [2.59, 2.72]}, "own_bonds_Å": {"Ta1–Br2": 2.86, "Ta1–Br3": 2.61, "Ta1–Br4": 3.0, "Ta1–Br5": 2.87, "Ta1–Br6": 3.13}, "bader_charge_e": -1.89, "bader_charges_e": {"Ta1": 0.95, "Br2": -0.56, "Br3": -0.57, "Br4": -0.56, "Br5": -0.57, "Br6": -0.57}, "work_function_eV": {"the_layer_alone": 4.11, "with_it": 4.68}, "wavenumbers_cm-1": "48i 29 30 49 55 77 84 86 89 108 114 117 130 169 175 177 183 185", "structure_Å": "Ta1 0.00 0.00 3.39; Br2 -1.88 -1.96 4.29; Br3 0.23 0.18 5.99; Br4 1.60 -2.39 4.25; Br5 -1.86 2.08 4.09; Br6 1.66 2.57 4.05; Ta(l) 1.24 0.05 0.69; Ta(l) -1.42 0.00 0.52; Ta(l) -0.16 -2.35 2.03; Ta(l) -0.10 2.32 2.00; Ta(l) -2.90 -2.24 1.92; Ta(l) 2.62 -2.17 1.91; Ta(l) -3.23 2.18 1.85; Ta(l) 3.02 2.18 1.87"}}, "notes": ["Past the top further bonds part, to give TaBr3* + 2 Br*, so the path doesn't end at the equation's products."], "doubts": ["Some of these results are doubtful; see the notes after them."], "notes_on_the_results": {"doubts": ["In rev-vdW-DF2 4 of 5 starts of TaBr5* didn't stay as they were. The lowest of those became TaBr2* + 3 Br*, 2.96 eV below the given state, which may be short-lived.", "On PET-MAD 111 of 112 starts of TaBr5* broke up, so it may split as it lands. Its state is only the lowest that stayed whole.", "The clean face's top had the program's warning on its electronic state: unconfirmed state."]}, "run_times": ["a search for a fragment's layers with the learned potential PET-MAD (114 atoms): 4,065 s on 16 vCPUs (AMD EPYC).", "anneals by molecular dynamics, and relaxations with a learned potential, and not DFT (109 atoms): 120 s on one shared H100.", "relaxations with a learned potential, and not DFT (109 atoms): 1 s on one shared H100.", "rev-vdW-DF2 relaxation of a slab in our DFT code, 2 runs (109 atoms): 125 to 478 s each on 16 vCPUs (AMD EPYC).", "rev-vdW-DF2 single point on a slab in our DFT code, with a search for lower electronic states, 4 runs (109 to 115 atoms): 85 to 1,286 s each on 16 vCPUs (AMD EPYC, Intel Xeon).", "a search for a fragment's poses with the learned potential PET-MAD (115 atoms): 1,301 s on 16 vCPUs (AMD EPYC).", "a search for a step's saddles with the learned potential PET-MAD, 2 runs (115 atoms): 1,076 to 1,890 s each on 16 vCPUs (AMD EPYC).", "rev-vdW-DF2 search for a saddle and its ends in our DFT code, with the learned potential PET-MAD choosing the steps, 3 runs (115 atoms): 833 to 18,199 s each on 16 vCPUs (AMD EPYC, Intel Xeon).", "r²SCAN+rVV10 single point on a slab in our DFT code, with a search for lower electronic states, 2 runs (109 to 115 atoms): 296 to 348 s each on 16 vCPUs (AMD EPYC).", "optB88-vdW single point on a slab in our DFT code, with a search for lower electronic states, 2 runs (109 to 115 atoms): 122 to 247 s each on 16 vCPUs (AMD EPYC, Intel Xeon).", "RPBE single point on a slab in our DFT code, with a search for lower electronic states, 2 runs (109 to 115 atoms): 114 to 124 s each on 16 vCPUs (AMD EPYC, Intel Xeon).", "rev-vdW-DF2 relaxation of a held top in our DFT code, with the learned potential PET-MAD choosing the steps (115 atoms): 1,224 s on 16 vCPUs (Intel Xeon).", "rev-vdW-DF2 force constants of an adsorbate by finite differences in our DFT code (115 atoms): 1,146 s on 16 vCPUs (AMD EPYC)."]}